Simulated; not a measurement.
{"formula": "KCeCu2P2", "space_group": "P-3m1", "property": "band gap", "method": {"name": "HSE06, without phonons or spin–orbit coupling", "program": "dft", "known_error": "In our tests HSE06 closed several narrow gaps, of up to 0.3 eV, and an optical one of 0.75 eV. A zero can also be false where the real crystal has a lower symmetry."}, "notes": ["The run keeps the crystal's symmetry, so it could miss a gap that needs orbitals or charges to order.", "The remaining notes are on the crystal's structure and ground state.", "r²SCAN leaves the 4f electron of trivalent Ce at the Fermi level, which can make an insulator a metal. A partly filled 4f shell has several states in r²SCAN, and a calculation can end in one that is up to 0.1 eV per atom above the lowest.", "r²SCAN can give a metal moments that are too large, or that the real one lacks, and can choose the wrong order."], "caution": "The crystal's structure or ground state is in some doubt; see the notes after the results.", "values": {"band_gap_eV": 0.0}, "structure": {"cell": {"a": 4.055, "c": 8.856}, "sites": [["K", "1a", 0, 0, 0], ["Ce", "1b", 0, 0, 0.5], ["Cu", "2d", "1/3", "2/3", 0.2762], ["P", "2d", "1/3", "2/3", 0.7135]], "relaxed_in": "r²SCAN", "starting_structure": "a calculated one from the Alexandria database"}, "ground_state": {"method": "r²SCAN", "program": "dft", "energy_above_hull_meV_per_atom": 0, "band_gap_eV": 0.0, "magnetic_order": "ferromagnetic", "kind_of_order_is_decided_in_this_method": false}, "notes_on_the_results": {"notes": ["The bands touch, cross or nearly do, so any gap is under 0.05 eV.", "The band edges aren't followed once the gap has closed, so how far the bands overlap or have crossed is unknown.", "It isn't counted as a half-metal in HSE06: the minority spin has a gap of 0.15 eV, but the Fermi level lies at or beyond its lower edge.", "The remaining notes are on the crystal's structure and ground state.", "The magnetic order is undecided, since the lowest states are too close to rank with confidence."]}, "run_times": {"this_property": ["HSE06 single point with band energies, 2 runs (6 atoms, 144 k-points, bands at 8 k-points, spin-polarised): 3.1 to 7.9 min each on 16 vCPUs (Intel Xeon).", "PBEsol+U single point, 6 runs (6 atoms, 36 k-points, spin-polarised): 10 to 65 s each on 4 vCPUs (Intel Xeon), summing to 3.3 min.", "PBEsol+U search for the lowest filling of the orbitals (6 atoms, 36 k-points, spin-polarised, light settings): 11 s on 4 vCPUs (Intel Xeon).", "Together these used 3.2 vCPU-hours."]}}